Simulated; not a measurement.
{"property": "core-level binding energies and their shifts (XPS)", "surface": "α-cristobalite SiO₂(101) with 4.9 single silanols per nm²", "species": "What this step leaves on the surface.", "step": "Co-reactant's ligand exchange, on α-cristobalite SiO₂(101) with 4.9 single silanols per nm²: first VCl₄ binds at O–H and loses Cl as HCl; and in this step H₂O replaces the grafted group's Cl with OH, releasing HCl, helped by one H₂O from the gas, which passes the proton on", "equation": "O–VCl₃* + H₂O + H₂O → O–VCl₂(OH)* + HCl + H₂O", "notation": "A star marks what is bound to the surface. The atoms before a grafted atom count the surface's hydrogens that its ligands have taken, and it may be bonded to more. Energies from the gas include the helping molecule's own adsorption.", "molecules": ["VCl₄, vanadium tetrachloride", "H₂O, water", "HCl, hydrogen chloride"], "structure_from": "r²SCAN+rVV10 in our DFT code relaxed it, after a search with a learned potential. In that functional the step's energy is +0.04 eV, where a negative one is downhill. That doesn't show that the step occurs, and the product may have lower forms.", "series": ["Core levels after a step on α-cristobalite SiO₂(101) with 4.9 single silanols per nm²: first MCl₄ binds at O–H and loses Cl as HCl; and in this step H₂O replaces the grafted group's Cl with OH, releasing HCl, helped by one H₂O from the gas, which passes the proton on, changing the central atom M", "Core levels after a step on α-cristobalite SiO₂(101) with 4.9 single silanols per nm²: first VL₄ binds at O–H and loses L as HL; and in this step H₂O replaces the grafted group's L with OH, releasing HL, helped by one H₂O from the gas, which passes the proton on, changing the ligand L", "Core levels after a step on α-cristobalite SiO₂(101) with 4.9 single silanols per nm²: first a precursor of V binds at O–H and loses Cl as HCl; and in this step H₂O replaces the grafted group's Cl with OH, releasing HCl, helped by one H₂O from the gas, which passes the proton on, changing the rest of the precursor"], "slab": "The slab was cut from the bulk crystal, with two sheets of tetrahedra. Its lowest layers are held at the bulk's places, and their cut bonds are capped with H. Its top was annealed with the learned potential PET-MAD-S 1.6, and r²SCAN+rVV10 then chose among several forms. Here its cell has 65 O, 32 Si, 16 H, V and 2 Cl in all, on 1.63 nm², which makes 0.61 of the added species per nm².", "definition": "A binding energy is the energy that takes one electron out of that atom's core shell, with the other electrons relaxed and the nuclei held, as in the main line of an X-ray photoelectron spectrum (XPS). It counts from the clean face's vacuum level, with the substrate's own lines held where they are on the clean face, as spectra are aligned in practice. A measured spectrum counts from the sample's Fermi level, and so lies several eV lower, so it's the distances between the lines here, the substrate's included, that compare with one. A shift is this line less the other, so that a positive one is a higher binding energy. Its initial-state part is the change in the depth of the shell's Kohn–Sham level without a hole, and its final-state part is the rest, which is negative where the hole is better screened. Satellites, multiplets and vibrations are left out.", "method": "Plane-wave PAW DFT in VASP 6.6.1, in r²SCAN, HSE06 and PBEsol, all on that one structure, with a cutoff of 450 eV, real-space projectors, Gaussian smearing of 0.05 eV, the Γ point, and the Coulomb kernel cut off across the vacuum. The PAW files are O, Si_GW, H, V_sv and Cl_GW. Each energy is the difference of two self-consistent total energies, with and without the hole (ΔSCF). The hole is spherical and has no spin, and the rest of the core is frozen. The runs are spin-polarised, with the total moment held at 1 μB. The electron leaves the slab. Our own classical correction turns the thin slab, with a hole in every cell, into a thick solid with one hole. It treats the hole as a charge in a layered dielectric (after Komsa and Pasquarello, Phys. Rev. Lett. 110, 095505, 2013), whose permittivity is the slab's own answer to a field in r²SCAN. With a hole the bands' fillings are held, with few or no empty bands, so VASP's warnings of too few bands and of their order are expected. The energy is minimised until a step gains under 3 meV, or for at most 21 steps (twice, if those still gain over 30), in PBEsol from the ground state's orbitals, and then in each other functional from the last one's. That aims at the state which grows out of the ground state, though where the hole pulls an empty level down, electrons can drift into it. Charges are Bader's, from critic2, and count the hole's own. They're only a rough guide to a shift, since a hole makes its atom's basin swell, and the border between two atoms of one element moves easily. So a species' gain of Bader electrons overstates what the hole draws from the slab, most of all where its atom is bonded to the surface. A bond here is a distance within about 0.4 Å of the sum of two covalent radii.", "scale": "The calculation gives only differences, so each functional is made to match one measured line of each element, which no shift depends on: V 2p3/2 at 512.1 eV from the Fermi level in vanadium (as given by the X-Ray Data Booklet), with HSE06 made to match r²SCAN on VOCl3 gas instead; Cl 2p3/2 at 207.39 eV in HCl gas (as given by Beach, 1985); O 1s at 539.9 eV in H2O gas (as given by Ozaki et al., 2016); Si 2p3/2 at 107.1 eV in SiH4 gas (our estimate from the 107.3 eV that Ozaki et al., 2016 give for Si 2p, which we take for the doublet's centre). ", "known_errors": "Our lab check was on OH, water and small molecules on oxides, half of them on TiO₂. r²SCAN missed 14 measured shifts between two lines of one element in one sample by 0.30 eV on average, or 11% of their mean size (HSE06 by 0.31 eV and PBEsol by 0.29 eV), and by 1.1 at most, and had the right sign in 14 of the 14 of 0.2 eV or more. It missed 4 distances between lines of unlike elements by 0.34 eV on average, or 0.16% (HSE06 by 0.26 eV and PBEsol by 0.53 eV), and by 0.5 at most. That met our own marks. It had no case like this one, with such a species on this sort of substrate, so these values' errors may be larger. A transition metal's own line in a compound is less sure: r²SCAN missed 6 measured shifts of Ti, Cr, Fe and Co between gases by 0.45 eV on average, or 18% (HSE06 by 0.30 eV). The scale of V is set in a metallic crystal, and carries over to other materials less well. On such scales r²SCAN's binding energies of gases were off from measurements by -0.1 to +0.1 eV for Sn, -1.2 to -0.3 eV for Ti, -1.1 to -0.3 eV for Cr, +0.3 to +0.4 eV for Fe and +0.2 to +0.9 eV for Co (at most 0.3%), and no other element was tested. A distance between such a line and another element's has that error too, and shifts between like compounds should be surer. On the molecules by which we chose the PAW files, r²SCAN's shifts differed on average from those of all-electron PySCF, whose whole core relaxes, by 0.21 eV for V (5%; 2 molecules; 0.01 eV in the final-state part alone), 0.09 eV for Cl (3%; 7 molecules; 0.03 eV in the final-state part alone), 0.03 eV for O (2%; 8 molecules; 0.05 eV in the final-state part alone) and 0.18 eV for Si (7%; 6 molecules; 0.11 eV in the final-state part alone). In tests on a few insulators and semiconductors, a line moved by 0.03 eV on average and 0.16 at most with the holes twice as far apart, at the same coverage (21 holes, in PBEsol); by 0.03 eV on average and 0.10 at most with a thicker slab (9 holes, in PBEsol); by 0.01 eV on average and 0.08 at most with a finer k-mesh (15 holes, in PBEsol); by 0.03 eV on average and 0.13 at most with a cutoff of 600 eV and exact projectors (9 holes, in r²SCAN). Between our thin slabs of one compound, the distance of the substrate's own lines from each other varies by up to about 0.4 eV (0.7 in SrTiO₃). No shift of a surface species from a free molecule was checked against measurements, and such a one also has the error of the face's vacuum level. The lines are for this coverage, and include the field of the species in the other cells. In three PBEsol tests outside metals, a quarter of the coverage moved a line by 0.14 to 0.37 eV, or 14 to 27% of the species' change to the vacuum level. A line also depends on its structure: bonds 0.02 Å shorter moved one molecule's Hf 4f by 0.22 eV.", "substrate": {"about": "Its own lines are of a hole on one atom near the clean slab's middle, which is only 4 Å under its outermost atoms, moved by their initial-state shifts to the mean of that element's atoms there.", "binding_energy_eV": {"Si 2p3/2": {"r²SCAN": 108.64, "HSE06": 108.69, "PBEsol": 108.4}, "O 1s": {"r²SCAN": 537.97, "HSE06": 537.95, "PBEsol": 537.94}}, "electronic_permittivity_in_the_slab's_middle_in_r²SCAN": 2.2, "change_of_the_vacuum_level_from_the_clean_face's_in_r²SCAN_eV": 0.24}, "lines": [{"line": "V 2p3/2", "atom": "V1", "which_is": "V in Cl2HOV, bonded to O and 2 Cl, and to 2 O of the surface", "atoms_like_it_with_itself": 1, "bond_lengths_ang": {"O": [1.82], "Cl": [2.2, 2.22], "surface O": [1.73, 2.25]}, "height_over_the_clean_face's_outermost_heavy_atom_ang": 1.0, "rerun": "So r²SCAN and HSE06 were run again from r²SCAN's own ground state, which stops sooner, with less of that transfer, and those are the values here. Where a transfer is real, the first value may be the better one. PBEsol's correction for the images takes the new dipole too. At first r²SCAN gave 522.51 eV.", "doubt": "Its energy was slow to settle, probably as electrons drifted into a level that the hole pulls down. So every functional's value may include some or all of that transfer, and a measured line may be split, or lie higher. The atom has a moment, so its measured line is split by the hole's spin, and this is only about the mean of those parts.", "binding_energy_eV": {"r²SCAN": 522.77, "HSE06": 522.74, "PBEsol": 522.25}, "shifts": [{"from": "free VOCl3's V bonded to O and 3 Cl", "eV": {"r²SCAN": -1.66, "HSE06": -1.69, "PBEsol": -1.67}, "initial-state_part_in_r²SCAN_eV": -0.82, "final-state_part_in_r²SCAN_eV": -0.84}], "in_r²SCAN": {"bader_charge_without_and_with_the_hole_e": [2.02, 1.78], "species'_gain_of_bader_electrons_with_the_hole": 0.48, "moment_without_and_with_the_hole_muB": [0.99, 1.32], "correction_for_the_hole's_images_already_included_eV": 2.14}}, {"line": "Cl 2p3/2", "atom": "Cl2", "which_is": "Cl in Cl2HOV, bonded to V", "atoms_like_it_with_itself": 2, "bond_lengths_ang": {"V": [2.2]}, "height_over_the_clean_face's_outermost_heavy_atom_ang": 2.6, "binding_energy_eV": {"r²SCAN": 204.48, "HSE06": 204.55, "PBEsol": 204.52}, "shifts": [{"from": "free HCl's Cl bonded to H", "eV": {"r²SCAN": -2.91, "HSE06": -2.84, "PBEsol": -2.87}, "initial-state_part_in_r²SCAN_eV": -0.58, "final-state_part_in_r²SCAN_eV": -2.33}], "in_r²SCAN": {"bader_charge_without_and_with_the_hole_e": [-0.51, 0.11], "species'_gain_of_bader_electrons_with_the_hole": 0.23, "range_of_the_like_atoms'_initial-state_shifts_from_this_one_eV": [0.0, 0.16], "correction_for_the_hole's_images_already_included_eV": 2.24}}, {"line": "O 1s", "atom": "O3", "which_is": "O in Cl2HOV, bonded to H and V", "atoms_like_it_with_itself": 1, "bond_lengths_ang": {"H": [0.97], "V": [1.82]}, "hydrogen_bonds": ["accepted from O, 1.84 Å from the H"], "height_over_the_clean_face's_outermost_heavy_atom_ang": 1.4, "binding_energy_eV": {"r²SCAN": 537.91, "HSE06": 537.93, "PBEsol": 537.92}, "shifts": [{"from": "the substrate's own line", "eV": {"r²SCAN": -0.06, "HSE06": -0.02, "PBEsol": -0.02}, "initial-state_part_in_r²SCAN_eV": 0.55, "final-state_part_in_r²SCAN_eV": -0.61}, {"from": "free H2O's O bonded to 2 H", "eV": {"r²SCAN": -1.99, "HSE06": -1.97, "PBEsol": -1.98}, "initial-state_part_in_r²SCAN_eV": 1.13, "final-state_part_in_r²SCAN_eV": -3.12}], "in_r²SCAN": {"bader_charge_without_and_with_the_hole_e": [-1.16, -0.75], "species'_gain_of_bader_electrons_with_the_hole": 0.22, "correction_for_the_hole's_images_already_included_eV": 2.19}}, {"line": "O 1s", "atom": "O4", "which_is": "surface O bonded to H and Si, and to V of the species", "atoms_like_it_with_itself": 1, "bond_lengths_ang": {"H": [0.97], "Si": [1.66], "species V": [2.25]}, "height_over_the_clean_face's_outermost_heavy_atom_ang": 0.0, "binding_energy_eV": {"r²SCAN": 539.37, "HSE06": 539.41, "PBEsol": 539.27}, "shifts": [{"from": "the substrate's own line", "eV": {"r²SCAN": 1.4, "HSE06": 1.46, "PBEsol": 1.33}, "initial-state_part_in_r²SCAN_eV": 1.2, "final-state_part_in_r²SCAN_eV": 0.2}], "in_r²SCAN": {"bader_charge_without_and_with_the_hole_e": [-1.42, null], "correction_for_the_hole's_images_already_included_eV": 2.06}}, {"line": "O 1s", "atom": "O5", "which_is": "surface O bonded to Si, and to V of the species", "atoms_like_it_with_itself": 1, "bond_lengths_ang": {"Si": [1.65], "species V": [1.73]}, "height_over_the_clean_face's_outermost_heavy_atom_ang": -0.4, "binding_energy_eV": {"r²SCAN": 537.73, "HSE06": 537.74, "PBEsol": 537.75}, "shifts": [{"from": "the substrate's own line", "eV": {"r²SCAN": -0.24, "HSE06": -0.21, "PBEsol": -0.19}, "initial-state_part_in_r²SCAN_eV": 0.82, "final-state_part_in_r²SCAN_eV": -1.06}], "in_r²SCAN": {"bader_charge_without_and_with_the_hole_e": [-1.28, -0.79], "correction_for_the_hole's_images_already_included_eV": 2.1}}], "agreement_of_the_functionals": {"shifts_whose_sign_they_agree_on": 5, "shifts_whose_sign_they_disagree_on": 0, "other_shifts_within_0.1_eV_of_zero_in_one_or_more": 1, "their_mean_span": "0.05 eV, or 4% of the shifts' mean size"}, "clean_face's_top_atoms'_binding_energies_in_r²SCAN_eV": ["O bonded to H and Si, 0.3 Å deep: 538.52", "O bonded to 2 Si, 1.3 Å deep: 538.13", "O bonded to 2 Si, 1.9 Å deep: 538.04", "O bonded to 2 Si, 2.9 Å deep: 537.98"], "structure": {"about": "In Å, with z along the outward normal. The atoms with lines are numbered, and the rest of the species and the slab's nearest atoms follow.", "cell_ang": [[12.857, 0.0, 0.0], [-2.052, 12.692, 0.0], [0.0, 0.0, 21.0]], "atoms": ["V1 0.00 0.00 0.00", "Cl2 -1.48 -0.59 1.51", "O3 1.00 -1.48 0.33", "O4 1.95 0.38 -1.06", "O5 -1.00 0.04 -1.42", "Cl 0.38 2.00 0.88", "H 0.65 -2.01 1.06", "H 2.57 -0.26 -0.70", "Si -1.42 -0.59 -2.88", "Si 2.34 1.12 -2.50", "H 1.85 -2.64 -0.82", "H -1.10 3.20 -0.44", "O 1.01 1.96 -2.82", "O -0.94 0.51 -3.95", "O -0.61 -1.97 -3.01", "O 2.57 -0.04 -3.60", "O 3.62 2.08 -2.36", "O -2.98 -0.92 -3.03", "O 2.48 -3.20 -1.31", "Si -0.18 1.95 -3.93", "O -1.77 3.64 -0.98"]}, "run_times": ["the ground state of a slab in VASP, in PBEsol and then r²SCAN and then HSE06, with its answer to a field (116 atoms): 2,422 s on 16 vCPUs (Intel Xeon).", "a core hole of a slab in VASP, in PBEsol and then r²SCAN and then HSE06, 5 runs (116 atoms): 1,376 to 3,587 s each on 16 vCPUs (AMD EPYC, Intel Xeon).", "a core hole of a slab in VASP, in r²SCAN and then HSE06 (116 atoms): 2,802 s on 16 vCPUs (AMD EPYC)."]}